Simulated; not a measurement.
{"formula": "CuS3O9", "space_group": "Cc", "property": "altermagnetism and spin splitting", "method": {"name": "r²SCAN", "program": "dft", "known_error": "Its classing of a given order agreed with a second analysis for all 137 antiferromagnets in our tests, so it is as sure as the calculated order and structure."}, "notes": ["The remaining notes are on the crystal's structure and ground state.", "r²SCAN binds monovalent Cu in oxides too weakly against divalent Cu and the metal, by about 0.1 eV for each Cu atom in our test against measurement. So it makes Cu₂O unstable against CuO and Cu, though the real one is stable.", "r²SCAN can choose the wrong magnetic order, or give one to a crystal that really has none."], "caution": "The crystal's structure or ground state is in some doubt; see the notes after the results.", "values": {"is_altermagnet": false, "largest_spin_moment_within_a_sphere_μB": 0.72, "best_other_order_less_best_altermagnet_meV_per_magnetic_atom": -1.3}, "structure": {"cell": {"a": 13.399, "b": 7.485, "c": 8.819, "beta": 126.75}, "sites": [["Cu", "4a", 0, 0.2422, 0], ["S", "4a", 0.1026, 0.457, 0.8038], ["S", "4a", 0.2379, 0.039, 0.7593], ["S", "4a", 0.364, 0.4897, 0.6234], ["O", "4a", 0.0514, 0.3308, 0.6548], ["O", "4a", 0.0801, 0.3531, 0.251], ["O", "4a", 0.0824, 0.4232, 0.947], ["O", "4a", 0.1643, 0.0405, 0.0726], ["O", "4a", 0.253, 0.4335, 0.9143], ["O", "4a", 0.3202, 0.3352, 0.6608], ["O", "4a", 0.3321, 0.0756, 0.4106], ["O", "4a", 0.3925, 0.3534, 0.2418], ["O", "4a", 0.4629, 0.46, 0.601]], "relaxed_in": "r²SCAN", "starting_structure": "a calculated one from the Alexandria database"}, "ground_state": {"method": "r²SCAN", "program": "dft", "energy_above_hull_meV_per_atom": 29, "magnetic_order": "antiferromagnetic"}, "notes_on_the_results": {"notes": ["In the calculated order, spins are opposed in half of the Cu–Cu pairs at 5.38 Å and in none at 5.71 Å. The real crystal's pattern can be another.", "It isn't an altermagnet, since a translation takes one spin's atoms to the other's, which makes the two spins' bands the same at every k-point. Of the orders that were searched, the best altermagnet lies 1.3 meV per Cu higher.", "The remaining notes are on the crystal's structure and ground state.", "Without a U, the gap in r²SCAN of a compound with moments on an open d shell can be several times too narrow."]}}